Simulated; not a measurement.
{"formula": "Ba4PtO6", "space_group": "R-3c", "property": "band gap under pressure", "method": {"name": "r²SCAN, from cells of slightly less and more volume with the shape and atoms relaxed, at 0 K", "program": "dft", "known_error": "In our tests of r²SCAN on nine mostly stiff crystals without moments, the gap's dE/d ln V was on average 1.0 eV from the measured one and its dE/dP 7 meV per GPa, though a soft crystal's error per GPa can be many times that."}, "notes": ["The slopes leave out spin–orbit coupling, which can change them.", "The remaining notes are on the crystal's structure and ground state.", "In our tests on compounds of Rh, Ir, Pd, Pt or Au with oxygen or a halogen, the gap in r²SCAN was typically 30 to 50% narrower than HSE06's, which may itself be too wide."], "caution": "Some of these results are doubtful; see the notes after them.", "values": {"gap_slope_with_pressure_meV_per_GPa": 10.1, "gap_slope_with_log_volume_eV": -0.87, "least_direct_gap_slope_with_log_volume_eV": -0.72, "hydrostatic_bulk_modulus_GPa": 85.6}, "structure": {"cell": {"a": 10.244, "c": 12.706}, "sites": [["Ba", "6a", 0, 0, 0.25], ["Ba", "18e", 0.3689, 0, 0.25], ["Pt", "6b", 0, 0, 0], ["O", "36f", 0.0217, 0.1769, 0.4057]], "relaxed_in": "r²SCAN", "starting_structure": "a measured one from the Crystallography Open Database"}, "ground_state": {"method": "r²SCAN", "program": "dft", "energy_above_hull_meV_per_atom": 0, "band_gap_eV": 2.21, "band_gap_with_spin_orbit_eV": 2.22, "magnetic_order": "none"}, "notes_on_the_results": {"notes": ["With 2% less and more volume (steps of 0.02 in ln V), and the shape and atoms relaxed, the pressure changes by +1.80 and −1.63 GPa, which is a bulk modulus of 85.6 GPa. Each 1% of volume changes a by 0.37% and c by 0.27%.", "The r²SCAN gap changes by +17 meV when squeezed and by −18 meV when stretched, so dE/d ln V is −0.87 eV and dE/dP is 10.1 meV per GPa.", "The least direct gap changes by +14 meV when squeezed and by −15 meV when stretched, so its dE/d ln V is −0.72 eV and its dE/dP is 8.4 meV per GPa.", "A slope of under 1 eV in the volume is within the method's error, so even its sign is unsure."]}, "run_times": {"this_property": ["r²SCAN relaxation in a fixed cell, 5 runs (22 atoms, 108 k-points): from 9 s to 14 s (both of those: 2 steps) on 16 vCPUs, summing to 59 s.", "r²SCAN single point with band energies, 3 runs (22 atoms, 32 k-points, bands at 26 k-points): 7 to 8 s each on 16 vCPUs (AMD EPYC), summing to 22 s.", "Together these used 22 vCPU-minutes."]}}